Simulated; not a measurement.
{"formula": "KCuPu2S4", "space_group": "Cmcm", "property": "magnetic ordering temperature, exchange couplings and magnons", "method": {"name": "r²SCAN linear response, with a classical Monte Carlo", "program": "The DFT code and UppASD 6.0.2", "known_error": "Our tests had too few crystals with such spins to give its error."}, "notes": ["The spins are turned slightly, with all the electrons free to relax, and the energy is mapped on E = −Σ J e·e over pairs of unit vectors, so a positive J favours parallel spins.", "The response is on a k-mesh of 48 points, with 332 empty bands and a smearing of 0.05 eV.", "The Curie–Weiss temperature is much rougher than an ordering temperature, and can have the wrong sign where couplings compete.", "With the same couplings, quantum spins S would have mean-field and Curie–Weiss temperatures (S + 1)/S times as large as these classical ones.", "The remaining notes are on the crystal's structure and ground state.", "A partly filled 5f shell has several states in r²SCAN, and a calculation can end in one that is up to 0.1 eV per atom above the lowest, with another gap and another ranking of the magnetic orders.", "r²SCAN puts the filled 5f levels of plutonium too high and the empty ones too low, so the real gap may be much wider than r²SCAN's.", "r²SCAN can choose the wrong magnetic order, or give one to a crystal that really has none."], "caution": "Some of these results are doubtful; see the notes after them.", "structure": {"cell": {"a": 4.019, "b": 13.859, "c": 13.773}, "sites": [["K", "4c", 0, 0.1081, 0.25], ["Cu", "4c", 0, 0.8375, 0.25], ["Pu", "8f", 0, 0.3672, 0.0602], ["S", "4a", 0, 0, 0], ["S", "4c", 0, 0.4299, 0.25], ["S", "8f", 0, 0.2602, 0.6137]], "relaxed_in": "r²SCAN", "starting_structure": "a calculated one from the Alexandria database"}, "values": {"neel_temperature_K": null}, "ground_state": {"method": "r²SCAN", "program": "dft", "energy_above_hull_meV_per_atom": 0, "magnetic_order": "antiferromagnetic"}, "notes_on_the_results": {"notes": ["Because of the f moments of Pu, none of the figures below is given as a value.", "In this calculation it is an insulator, with a gap of 0.44 eV. That is judged on a k-mesh, between whose points so narrow a gap may close. Its spins are Pu 4.99 μB, with what they induce around them. Spin–orbit coupling is left out, and the functional describes the f moments of Pu badly, so what follows may be far from the truth.", "The chief couplings in meV, each with the first atom's number of such neighbours and how their spins lie: Pu–Pu +6.49 (2 at 4.02 Å, parallel), +6.74 (1 at 4.04 Å, parallel), −1.60 (2 at 4.16 Å, opposed), +6.85 (1 at 5.23 Å, parallel), −1.34 (2 at 5.70 Å, parallel), +0.41 (4 at 7.87 Å, opposed).", "All of one atom's couplings add up to: Pu +26.2 meV. In such a sum each counts as positive where it favours this order. The model fades them out between 7 and 14 Å, and each sum is of the faded ones, though the chief couplings are given whole. In the model, parallel spins lie 1.7 meV per spin above this order, with the structure held.", "In the model this order is stable against every small turn, so no spiral, canting or other order lies lower.", "In a classical Monte Carlo (UppASD) it orders at 59 K, against 101 K in mean field. The Curie–Weiss temperature is +88 K for these classical spins.", "Magnons, by UppASD's linear spin-wave theory without anisotropy: their band is 22 meV wide, and long waves travel at 1.1 km/s in the fastest direction and 0.61 in the slowest.", "In our tests this response put near neighbours' couplings up to about 4 meV too far in favour of the order that it started from. With couplings as weak as these, that can decide whether the order is stable, and raise its temperature and its magnons' energies and speeds.", "The remaining notes are on the crystal's structure and ground state.", "The ground state's moments on plutonium are the spins alone, without the orbital moments that spin–orbit coupling brings. The real moments on plutonium, and their order, may be quite different, or they may vanish.", "The ground state's band edges weren't searched for again with spin–orbit coupling, so its gap with that may be too wide."]}, "run_times": {"this_property": ["r²SCAN single point (32 atoms, 24 k-points, spin-polarised, light settings): 2.0 min on 16 vCPUs (Intel Xeon).", "r²SCAN single point with exchange couplings (32 atoms, 48 k-points, spin-polarised): 32 min on 32 vCPUs (Intel Xeon).", "UppASD, classical Heisenberg Monte Carlo temperature scan with the model's ground state and spin waves (8 spins and 460 couplings per cell, supercells of some thousands of spins): 25 s on 16 vCPUs (AMD EPYC).", "Together these used 17 vCPU-hours."]}}